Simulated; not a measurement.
{"formula": "Ba7MnFe6F34", "space_group": "C2/m", "property": "refractive index and optical absorption", "method": {"name": "r²SCAN+U by independent particles, moved to HSE06's gap, without excitons, local fields, phonons or spin–orbit coupling", "program": "dft", "known_error": "We have no test on magnets, and in our tests on 54 other crystals with direct gaps over 1.2 eV, it missed the refractive index measured below the gap by 3% on average."}, "notes": ["In a magnet one shift for all transitions is crude, and those within an ion's own shell, which colour many such crystals, are missing.", "The onsets share the error of HSE06's gap. In our tests on 44 magnetic insulators of 3d metals, HSE06 missed the measured gap, mostly an edge of absorption, by 0.7 eV on average, and was usually too wide.", "Coordinates of k are in the reciprocal axes of the conventional cell.", "The remaining notes are on the crystal's structure and ground state.", "In our tests on five chlorides and bromides, the gap in r²SCAN with a U was up to 1.5 eV too narrow. We have tested no fluoride, whose gap may be several eV too narrow.", "r²SCAN+U can choose the wrong magnetic order, or give one to a crystal that really has none."], "caution": "Some of these results are doubtful; see the notes after them.", "values": {"refractive_index_at_long_wavelengths": 1.55, "electronic_permittivity": 2.41, "refractive_index_at_589_nm": 1.57, "refractive_index_at_589_nm_by_polarisation": {"at 30° from c": 1.56, "at 42° from a": 1.58, "along b": 1.58}, "birefringence_at_long_wavelengths": 0.009, "birefringence_at_589_nm": 0.015, "abbe_number": 32, "onset_of_direct_absorption_at_1_per_μm_eV": 2.91, "onset_above_band_gap_eV": 0.11, "onset_of_direct_absorption_at_10_per_μm_eV": 5.93, "direct_absorption_at_589_nm_per_μm": 0, "efficiency_of_an_ideal_solar_cell_0.5_μm_thick_by_direct_absorption_percent": 2.0}, "structure": {"cell": {"a": 17.111, "b": 11.378, "c": 7.706, "beta": 102.04}, "sites": [["Ba", "2a", 0, 0, 0], ["Ba", "4i", 0.2636, 0, 0.131], ["Ba", "8j", 0.1415, 0.2991, 0.2956], ["Mn", "2d", 0, 0.5, 0.5], ["Fe", "4i", 0.1744, 0, 0.541], ["Fe", "8j", 0.1098, 0.2424, 0.7987], ["F", "4i", 0.1135, 0, 0.3019], ["F", "4i", 0.2521, 0, 0.7634], ["F", "4i", 0.4317, 0, 0.6865], ["F", "8j", 0.0005, 0.2056, 0.7969], ["F", "8j", 0.0846, 0.362, 0.611], ["F", "8j", 0.1086, 0.1233, 0.6105], ["F", "8j", 0.1201, 0.3689, 0.9659], ["F", "8j", 0.1338, 0.1303, 0.9956], ["F", "8j", 0.2215, 0.2603, 0.8042], ["F", "8j", 0.2392, 0.1181, 0.4558]], "relaxed_in": "r²SCAN+U (U = 1.7 eV on Mn and 2.5 eV on Fe)", "starting_structure": "a calculated one from the Materials Project"}, "ground_state": {"method": "r²SCAN+U", "program": "dft", "energy_above_hull_meV_per_atom": 0, "magnetic_order": "ferrimagnetic", "kind_of_order_is_decided_in_this_method": false}, "notes_on_the_results": {"notes": ["Every transition is moved up by 1.08 eV, which makes the least direct gap 2.89 eV, as in HSE06. The band gap in HSE06 is 2.80 eV, and without a phonon or the flip of a spin nothing is absorbed between the two.", "The transition across r²SCAN+U's least direct gap, at the zone-boundary point k = (1, 0, 0), is forbidden or nearly so: its Kane energy 2|p|²/m is under 0.01 eV. No transition at that point up to 3.0 eV higher has a mean Kane energy of 1 eV.", "Some polarisation reaches 1 per μm at 2.89 eV, but from 3.04 to 3.65 eV none does, and only at 4.95 eV do they all. The first polarisation lies at 50° from c and the last at 4° from a, 48° apart. In between, the strongest absorption falls back to 0.00 per μm, at 3.18 eV.", "Up to 10 eV, the mean ε₂, smoothed, has 5 peaks, of which the lowest in energy and the most prominent are 0.25 at 3.8 eV, 0.29 at 4.7 eV, 1.2 at 6.4 eV and 1.3 at 8.8 eV.", "Sunlight (AM1.5G) offers 3.1 mA/cm² above the band gap of 2.80 eV, of which a film 500 nm thick on a mirror, with no reflection at its front, absorbs 0.9 by direct transitions. With only the radiative loss of a perfect absorber with that gap, a film's efficiency would be 2.0%.", "A weaker band lies below the main absorption, and the onset at 1 per μm may be either's.", "The remaining notes are on the crystal's structure and ground state.", "The magnetic order is undecided, since the lowest states are too close to rank with confidence."]}, "run_times": {"this_property": ["HSE06 single point with band energies (48 atoms, 12 k-points, bands at 5 k-points, spin-polarised): 2.7 min on 32 vCPUs (AMD EPYC).", "r²SCAN+U single point with independent-particle optics, 2 runs (48 atoms, 60 k-points, spin-polarised): 3.6 min (1 k-point for the optics, 140 empty bands) and 52 min (222 empty bands) on 16 vCPUs (AMD EPYC).", "Together these used 16 vCPU-hours."]}}